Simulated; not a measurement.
{"formula": "ScVAl", "space_group": "Imma", "property": "plasma frequency and Fermi velocity", "method": {"name": "r²SCAN", "program": "The DFT code and BoltzTraP2 26.3.1", "known_error": "In our tests on 28 metals, its plasma frequencies missed the measured ones by 13% in the median and were mostly too high, most of all in the magnets Fe and FeSn, at 1.7 and 2.6 times the measured."}, "notes": ["BoltzTraP2 interpolated the bands from 175 irreducible k-points. The sums over the Fermi surface are at 300 K, without spin–orbit coupling. The plasma frequency is Drude's, unscreened. All electrons are taken to have one mean free path λ, which isn't calculated. Correlations that make electrons heavier are left out.", "These are the figures of the magnetic order that is given, and can change much with that order.", "The remaining notes are on the crystal's structure and ground state.", "r²SCAN's large moments on V made several metals' volumes over 5% too large in our tests."], "caution": "The crystal's structure or ground state is in some doubt; see the notes after the results.", "values": {"plasma_frequency_eV": 2.74, "rms_fermi_velocity_1e5_m_per_s": 2.6, "resistivity_times_mean_free_path_1e-16_ohm_m2": 18.8, "lowest_plasma_frequency_eV": 1.91, "highest_plasma_frequency_eV": 3.73, "resistivity_times_mean_free_path_along_best_axis_1e-16_ohm_m2": 11.5, "resistivity_times_mean_free_path_along_worst_axis_1e-16_ohm_m2": 31.8}, "structure": {"cell": {"a": 5.2, "b": 5.421, "c": 7.726}, "sites": [["Sc", "4e", 0, 0.25, 0.617], ["V", "4c", 0.25, 0.25, 0.25], ["Al", "4a", 0, 0, 0]], "relaxed_in": "r²SCAN", "starting_structure": "a calculated one from the Alexandria database"}, "ground_state": {"method": "r²SCAN", "program": "dft", "energy_above_hull_meV_per_atom": 20, "magnetic_order": "antiferromagnetic"}, "notes_on_the_results": {"notes": ["The plasma frequency is 3.73 eV along b, 2.25 along a and 1.91 along c, with a root mean square of 2.74. On their own k-mesh, these sums have 0.77 states per eV and atom at the Fermi level.", "The resistivity times λ is 11.5 × 10⁻¹⁶ Ω m² along b, 24.4 along a and 31.8 along c, with a harmonic mean of 18.8.", "The remaining notes are on the crystal's structure and ground state.", "Only some starts reach its moments, and DFT often gives such a metal moments that the real one lacks, so this one's may not be real."]}, "run_times": {"this_property": ["r²SCAN single point with band energies, 3 runs (12 atoms, 420 k-points, spin-polarised): from 22 s (bands at 72 k-points) to 37 s (bands at 320 k-points) on 16 vCPUs (AMD EPYC), summing to 81 s.", "BoltzTraP2, band interpolation and Boltzmann transport, 2 runs (12 atoms, 16 bands): 5 s (175 irreducible k-points) and 6 s (72 irreducible k-points) on 4 vCPUs (AMD EPYC).", "Together these used 22 vCPU-minutes."]}}